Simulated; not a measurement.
{"formula": "CuAl", "space_group": "Pmmn", "property": "electric field gradients and quadrupole couplings", "method": {"name": "r²SCAN", "program": "dft", "known_error": "In our tests on 74 crystals, 83 quadrupole couplings of various elements lay typically 10% from the measured ones, and within 25% four times in five, though small ones can be far off."}, "notes": ["The gradients are for atoms at rest. Vzz is the tensor's principal value of largest size. A coupling is the size of eQVzz/h, for the isotope's tabulated quadrupole moment Q (Stone, IAEA, INDC(NDS)-0833, 2021)."], "caution": "Some of these results are doubtful; see the notes after them.", "values": {"sites": {"Cu": {"Vzz_1e21_V_per_m2": -0.44, "asymmetry": 0.26, "Vzz_axis": "along a (towards a neighbouring Cu)", "isotope": "63Cu", "quadrupole_coupling_size_MHz": 2.34, "highest_NQR_line_MHz": 1.18}, "Al": {"Vzz_1e21_V_per_m2": -1.1, "asymmetry": 0.53, "isotope": "27Al", "quadrupole_coupling_size_MHz": 3.88, "highest_NQR_line_MHz": 1.11}}}, "structure": {"origin_choice": 2, "cell": {"a": 2.719, "b": 4.412, "c": 4.395}, "sites": [["Cu", "2a", 0.25, 0.25, 0.1004], ["Al", "2b", 0.25, 0.75, 0.3962]], "relaxed_in": "r²SCAN", "starting_structure": "a calculated one from the Alexandria database"}, "ground_state": {"method": "r²SCAN", "program": "dft", "energy_above_hull_meV_per_atom": 83, "magnetic_order": "none"}, "notes_on_the_results": {"notes": ["At Cu, a coarser mesh of k-points changes the gradient by 5%.", "By Löwdin's projections, Cu's d orbitals hold 9.72 electrons, and dxy + dx²−y² − (dxz + dyz)/2 − dz² is −0.04, with z along the axis of Vzz. These counts move charge from anions to cations, so they compare only between sites with like neighbours, and to about 0.03 electron. A positive imbalance makes Vzz more positive, but uneven p orbitals, which aren't counted, often outweigh it.", "At Al, a coarser mesh of k-points may change the gradient by up to a quarter, or by 0.04 × 10²¹ V/m² where it is small.", "The remaining notes are on the crystal's structure and ground state.", "The crystal lies 83 meV per atom above another structure of this formula, a measured one (COD 9017528) in space group C2/m."]}, "run_times": {"this_property": ["r²SCAN single point with electric field gradients, 2 runs (4 atoms): 10 s (7,098 k-points) and 19 s (18,792 k-points) on 16 vCPUs (AMD EPYC).", "r²SCAN single point (4 atoms, 3,872 k-points): 27 s on 4 vCPUs (AMD EPYC).", "Together these used 9.5 vCPU-minutes."]}}